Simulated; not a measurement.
{"series": "Ir on Zr's site in different crystals", "what_changes": "the host, in order of its band gap", "about": "These values are gathered from the members' own records, and the series may have further members that aren't given here. A pair of members is compared in the methods that have both. The methods disagree on it if two put it in opposite orders, each by more than any stated margin, and it's otherwise too close to tell if one is within that margin. Signs are counted likewise. A percentage is null where the mean size is within the margin. Agreement between methods doesn't show that they're right.", "quantities": [{"quantity": "the donor level, at which it stops being positive, in eV below the conduction-band bottom", "methods_and_checks": ["Each member is one guest atom in a supercell at one k-point, corrected for the cell's size, and usually by a larger cell in r²SCAN, which in narrow gaps has four. With VASP its structures were searched for in PBEsol and relaxed in r²SCAN, with rVV10 where that is named. The hybrids HSE06 and DD-RSH-CAM, in our DFT code, start mainly from those and from each other's, and r²SCAN's levels are set against HSE06's band edges, so the three aren't independent. Spin–orbit coupling is left out. Where an element has several sites, members may be on different ones. A value that isn't settled is left out, and the members' own records have further doubts. On 104 measured levels r²SCAN was 14% of the gap off on average, which passed our mark. It missed on 3d metals on a site and in Ge. On 105 measured levels HSE06 was 13% of the gap off on average, which passed our mark. It missed on 3d metals on a site, on interstitials and in Ge. On 98 measured levels DD-RSH-CAM was 16% of the gap off on average, which passed our mark. It missed on 3d metals on a site, on interstitials, in Ge, on single acceptors, on interstitial hydrogen and on 3d metals. The tests of the method as it's run here weren't blind: the calculation, and our rules for which values count, were refined after results on those cases had been seen, though nothing was fitted to them. In earlier blind tests against measurement, all three passed our mark on hydrogen and missed it on single donors, and r²SCAN passed it on 3d metals and missed it on single acceptors. A level in the gap is never negative, so the tally of signs says nothing here."], "members": [{"member": "Pb2ZrTiO6 (R3m)", "r²SCAN": 2.39, "HSE06": 2.55, "DD-RSH-CAM": 2.88}, {"member": "ZrO2 (P2_1/c)", "note": "It was also given starting structures that our other runs suggested, which other members may have lacked.", "r²SCAN": 3.38, "HSE06": 3.57, "DD-RSH-CAM": 4.15}, {"member": "ZrO2 (Pca2_1)", "note": "It was also given starting structures that our other runs suggested, which other members may have lacked.", "r²SCAN": 3.58, "HSE06": 3.69, "DD-RSH-CAM": 4.13}, {"member": "ZrO2 (P4_2/nmc)", "r²SCAN": 3.44, "HSE06": 3.52, "DD-RSH-CAM": 4.01}, {"member": "ZrSiO4 (I4_1/amd)", "r²SCAN": 4.52, "HSE06": 4.68, "DD-RSH-CAM": 5.68}], "agreement": {"margin": 0.05, "all methods": {"on_each_member's_sign": {"agree": 5, "disagree": 0}, "on_each_pair's_order": {"agree": 8, "disagree": 1, "too_close_to_tell": 1}}, "HSE06 against r²SCAN": {"on_each_member's_sign": {"agree": 5, "disagree": 0}, "on_each_pair's_order": {"agree": 9, "disagree": 0, "too_close_to_tell": 1}, "mean_difference": 0.14, "mean_absolute_difference_as_percent_of_the_mean_size": 4.0, "mean_absolute_difference_in_changes_between_members_as_percent_of_their_mean_size": 6.1}, "DD-RSH-CAM against r²SCAN": {"on_each_member's_sign": {"agree": 5, "disagree": 0}, "on_each_pair's_order": {"agree": 8, "disagree": 1, "too_close_to_tell": 1}, "mean_difference": 0.708, "mean_absolute_difference_as_percent_of_the_mean_size": 20.5, "mean_absolute_difference_in_changes_between_members_as_percent_of_their_mean_size": 35.0}}}, {"quantity": "the acceptor level, at which it turns negative, in eV above the valence-band top", "methods_and_checks": ["Each member is one guest atom in a supercell at one k-point, corrected for the cell's size, and usually by a larger cell in r²SCAN, which in narrow gaps has four. With VASP its structures were searched for in PBEsol and relaxed in r²SCAN, with rVV10 where that is named. The hybrids HSE06 and DD-RSH-CAM, in our DFT code, start mainly from those and from each other's, and r²SCAN's levels are set against HSE06's band edges, so the three aren't independent. Spin–orbit coupling is left out. Where an element has several sites, members may be on different ones. A value that isn't settled is left out, and the members' own records have further doubts. On 104 measured levels r²SCAN was 14% of the gap off on average, which passed our mark. It missed on 3d metals on a site and in Ge. On 105 measured levels HSE06 was 13% of the gap off on average, which passed our mark. It missed on 3d metals on a site, on interstitials and in Ge. On 98 measured levels DD-RSH-CAM was 16% of the gap off on average, which passed our mark. It missed on 3d metals on a site, on interstitials, in Ge, on single acceptors, on interstitial hydrogen and on 3d metals. The tests of the method as it's run here weren't blind: the calculation, and our rules for which values count, were refined after results on those cases had been seen, though nothing was fitted to them. In earlier blind tests against measurement, all three passed our mark on hydrogen and missed it on single donors, and r²SCAN passed it on 3d metals and missed it on single acceptors. A level in the gap is never negative, so the tally of signs says nothing here."], "members": [{"member": "Pb2ZrTiO6 (R3m)", "r²SCAN": 1.68, "HSE06": 1.64, "DD-RSH-CAM": 1.79}, {"member": "ZrO2 (P2_1/c)", "note": "It was also given starting structures that our other runs suggested, which other members may have lacked.", "r²SCAN": 2.65, "HSE06": 2.59, "DD-RSH-CAM": 3.12}, {"member": "ZrO2 (Pca2_1)", "note": "It was also given starting structures that our other runs suggested, which other members may have lacked.", "r²SCAN": 2.65, "HSE06": 2.64, "DD-RSH-CAM": 3.15}, {"member": "ZrO2 (P4_2/nmc)", "r²SCAN": 3.44, "HSE06": 3.32, "DD-RSH-CAM": 3.75}, {"member": "ZrSiO4 (I4_1/amd)", "r²SCAN": 2.71, "HSE06": 2.55, "DD-RSH-CAM": 3.25}], "agreement": {"margin": 0.05, "all methods": {"on_each_member's_sign": {"agree": 5, "disagree": 0}, "on_each_pair's_order": {"agree": 7, "disagree": 1, "too_close_to_tell": 2}}, "HSE06 against r²SCAN": {"on_each_member's_sign": {"agree": 5, "disagree": 0}, "on_each_pair's_order": {"agree": 7, "disagree": 1, "too_close_to_tell": 2}, "mean_difference": -0.078, "mean_absolute_difference_as_percent_of_the_mean_size": 3.0, "mean_absolute_difference_in_changes_between_members_as_percent_of_their_mean_size": 10.6}, "DD-RSH-CAM against r²SCAN": {"on_each_member's_sign": {"agree": 5, "disagree": 0}, "on_each_pair's_order": {"agree": 9, "disagree": 0, "too_close_to_tell": 1}, "mean_difference": 0.386, "mean_absolute_difference_as_percent_of_the_mean_size": 14.7, "mean_absolute_difference_in_changes_between_members_as_percent_of_their_mean_size": 29.3}}}, {"quantity": "formation energy from the elements at 0 K, with the Fermi level in mid-gap, in eV", "methods_and_checks": ["The guest comes from its element at 0 K, and any atom that it replaces returns to its own, so no compound limits their chemical potentials. The Fermi level is in the middle of HSE06's gap, and each method has its own lowest charge there. The elements have r²SCAN's structures and magnetic orders in each method, but for weak moments and moves worth under 0.05 eV, and any change that r²SCAN found in a larger supercell is added in each. Unless it's noted otherwise, the r²SCAN and rev-vdW-DF2 values are VASP's, shifted by our DFT code's difference from it on single points in r²SCAN. The HSE06 value comes from the same code and supercells as its levels, with no dispersion forces. The rev-vdW-DF2 value comes from single points in VASP on r²SCAN's structures and spins, at each charge within 0.5 eV of the lowest in r²SCAN. HSE06's and rev-vdW-DF2's formation energies haven't been checked against measurements."], "members": [{"member": "Pb2ZrTiO6 (R3m)", "note": "HSE06's value rests on elemental Ir and Zr, and a hybrid is poorly suited to a metal with partly filled d bands.", "r²SCAN": 8.82, "HSE06": 8.62, "rev-vdW-DF2": 8.49}, {"member": "ZrO2 (P2_1/c)", "note": "The charge in mid-gap is 0 in r²SCAN, −1 in HSE06, −1 in rev-vdW-DF2. HSE06's value rests on elemental Ir and Zr, and a hybrid is poorly suited to a metal with partly filled d bands. It was also given starting structures that our other runs suggested, which other members may have lacked.", "r²SCAN": 10.26, "HSE06": 10.05, "rev-vdW-DF2": 9.96}, {"member": "ZrO2 (Pca2_1)", "note": "HSE06's value rests on elemental Ir and Zr, and a hybrid is poorly suited to a metal with partly filled d bands. It was also given starting structures that our other runs suggested, which other members may have lacked.", "r²SCAN": 10.11, "HSE06": 9.8, "rev-vdW-DF2": 9.74}, {"member": "ZrO2 (P4_2/nmc)", "note": "HSE06's value rests on elemental Ir and Zr, and a hybrid is poorly suited to a metal with partly filled d bands. The shift of VASP's values is 0.21 eV downwards.", "r²SCAN": 10.34, "HSE06": 10.12, "rev-vdW-DF2": 10.11}, {"member": "ZrSiO4 (I4_1/amd)", "note": "HSE06's value rests on elemental Ir and Zr, and a hybrid is poorly suited to a metal with partly filled d bands.", "r²SCAN": 12.05, "HSE06": 11.62, "rev-vdW-DF2": 11.77}], "agreement": {"margin": 0.1, "all methods": {"on_each_member's_sign": {"agree": 5, "disagree": 0}, "on_each_pair's_order": {"agree": 9, "disagree": 0, "too_close_to_tell": 1}}, "HSE06 against r²SCAN": {"on_each_member's_sign": {"agree": 5, "disagree": 0}, "on_each_pair's_order": {"agree": 9, "disagree": 0, "too_close_to_tell": 1}, "mean_difference": -0.274, "mean_absolute_difference_as_percent_of_the_mean_size": 2.7, "mean_absolute_difference_in_changes_between_members_as_percent_of_their_mean_size": 8.4}, "rev-vdW-DF2 against r²SCAN": {"on_each_member's_sign": {"agree": 5, "disagree": 0}, "on_each_pair's_order": {"agree": 9, "disagree": 0, "too_close_to_tell": 1}, "mean_difference": -0.302, "mean_absolute_difference_as_percent_of_the_mean_size": 2.9, "mean_absolute_difference_in_changes_between_members_as_percent_of_their_mean_size": 4.9}}}]}